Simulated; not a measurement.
{"formula": "Cs2TiSe2S", "space_group": "P-1", "property": "spin–orbit splittings at the band edges", "method": {"name": "r²SCAN with spin–orbit coupling", "program": "dft", "known_error": "In our tests on 11 semiconductors with no atom heavier than tellurium, r²SCAN's split-off energies were typically 5% under the measured ones (in Carrier and Wei, arXiv:cond-mat/0403409), while its gaps are usually too narrow, and its spin splittings have had only one test against measurement (Sakano et al., arXiv:1205.3005)."}, "notes": ["The bands, and so the gap, were made self-consistent with spin–orbit coupling, with no atom moved.", "The crystal has an inversion, which with time reversal keeps every level twofold, so no band's spins are split.", "Coordinates of k are in the reciprocal axes of the conventional cell.", "The remaining notes are on the crystal's structure and ground state.", "The gap in r²SCAN+rVV10 is typically 20 to 30% too narrow, by our tests."], "values": {"r²SCAN_gap_without_the_coupling_eV": 1.5, "r²SCAN_gap_with_the_coupling_eV": 1.48, "valence_top_at": "near k = (0.04, 0.37, 0.33)", "conduction_bottom_at": "near k = (0, 0.17, 0.17)", "valence_spin_splitting_meV": 0, "valence_spin_splitting_coefficient_α_eV_Å": 0, "conduction_spin_splitting_meV": 0, "conduction_spin_splitting_coefficient_α_eV_Å": 0}, "structure": {"cell": {"a": 7.356, "b": 7.888, "c": 9.12, "alpha": 73.16, "beta": 69.24, "gamma": 65.74}, "sites": [["Cs", "2i", 0.0804, 0.19, 0.1511], ["Cs", "2i", 0.3411, 0.5626, 0.3127], ["Ti", "2i", 0.3777, 0.0507, 0.6726], ["Se", "2i", 0.1696, 0.3541, 0.7268], ["Se", "2i", 0.3909, 0.8282, 0.9044], ["S", "2i", 0.2952, 0.9549, 0.4919]], "relaxed_in": "r²SCAN+rVV10", "starting_structure": "a guess, made by putting other elements into another crystal's structure, and relaxing or resizing it with learned potentials"}, "ground_state": {"method": "r²SCAN+rVV10", "program": "dft", "energy_above_hull_meV_per_atom": 31, "magnetic_order": "none"}, "notes_on_the_results": {"notes": ["Without the coupling, neither edge is a threefold level that lies clear of the other bands, so no split-off energy is given."]}, "run_times": {"this_property": ["r²SCAN single point (12 atoms, 3×3×3 k-mesh): 18 s on 4 vCPUs (Intel Xeon).", "r²SCAN single point (12 atoms, 100 k-points): 10 s on 16 vCPUs (AMD EPYC).", "r²SCAN single point with band energies, 3 runs (12 atoms, 3×3×3 k-mesh): from 9 s (bands at 38 k-points) to 12 s (bands at 30 k-points) on 16 vCPUs (AMD EPYC), summing to 33 s.", "r²SCAN+SOC single point with band energies (12 atoms, 3×3×3 k-mesh, with a search for the band edges over many further k-points): 21 s on 16 vCPUs (AMD EPYC).", "Together these used 18 vCPU-minutes."]}}